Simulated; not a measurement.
{"formula": "Ti2NiZn3", "space_group": "P6/mmm", "property": "electric field gradients and quadrupole couplings", "method": {"name": "r²SCAN", "program": "our DFT code", "known_error": "In our tests on 74 crystals, none a known magnet or with a U, 83 quadrupole couplings lay typically 10% from the measured ones, but small ones can be far off, and in four salts with nearly degenerate d orbitals Fe's Mössbauer splittings were mostly 1.6 to 3 times too large."}, "notes": ["The gradients are for atoms at rest. Vzz is the tensor's principal value of largest size. A coupling is the size of eQVzz/h, for the isotope's tabulated quadrupole moment Q (Stone, IAEA, INDC(NDS)-0833, 2021). A site's number counts its element's sites in the structure's order.", "The gradient at Ni is less sure than the known error says. In our repeats of gradients over 0.3 × 10²¹ V/m² that passed our other checks, our DFT code's and VASP's sizes differed by over a quarter at 17 of 48 sites of Ni and 12 of 44 of Ir, against 4% of all others.", "The gradients are those of the magnetic state, whose order, uneven filling of the orbitals or slight distortion can give a site a gradient or an asymmetry that the structure's symmetry forbids. Where it makes a site's atoms differ, the largest is given. An NQR line leaves out the hyperfine field of that order, which would split it.", "The remaining notes are on the crystal's structure and ground state.", "r²SCAN can give a metal moments that are too large, or that the real one lacks, and can choose the wrong order."], "caution": "Some of these results are doubtful; see the notes after them.", "values": {"sites": {"Ti1": {"Vzz_1e21_V_per_m2": -6.03, "asymmetry": 0.0, "isotope": "49Ti", "quadrupole_coupling_size_MHz": 36.0, "highest_NQR_line_MHz": 7.71}, "Ti2": {"Vzz_1e21_V_per_m2": -4.71, "asymmetry": 0.59, "isotope": "49Ti", "quadrupole_coupling_size_MHz": 28.1, "highest_NQR_line_MHz": 5.8}, "Ni": {"Vzz_1e21_V_per_m2": 4.3, "asymmetry": 0.0, "isotope": "61Ni", "quadrupole_coupling_size_MHz": 16.9, "highest_NQR_line_MHz": 8.43}, "Zn": {"Vzz_1e21_V_per_m2": 6.32, "asymmetry": 0.53, "Vzz_axis": "along c", "isotope": "67Zn", "quadrupole_coupling_size_MHz": 18.6, "highest_NQR_line_MHz": 5.33}}}, "structure": {"cell": {"a": 8.394, "c": 2.786}, "sites": [["Ti", "1a", 0, 0, 0], ["Ti", "3f", 0.5, 0, 0], ["Ni", "2d", "1/3", "2/3", 0.5], ["Zn", "6m", 0.1683, 0.3366, 0.5]], "relaxed_in": "r²SCAN", "starting_structure": "a calculated one from the Alexandria database"}, "ground_state": {"method": "r²SCAN", "program": "our DFT code", "energy_above_hull_meV_per_atom": 96, "magnetic_order": "ferrimagnetic"}, "notes_on_the_results": {"notes": ["At Ti1, Ti2 and Ni, a coarser mesh of k-points may change the gradient by up to a quarter, or by 0.04 × 10²¹ V/m² where it is small."]}, "run_times": {"this_property": ["Our DFT code, r²SCAN single point with electric field gradients, 2 runs (12 atoms, spin-polarised): 36 s (648 k-points) and 45 s (1,472 k-points) on 16 vCPUs (AMD EPYC)."]}}